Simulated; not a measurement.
{"formula": "CuAu5Si", "space_group": "P4/mmm", "property": "Bader charges", "method": {"name": "r²SCAN, with Bader's analysis of the density", "program": "our DFT code", "known_error": "In our tests on over 100 crystals, our DFT code's and VASP's mean charges of an element differed by 0.01 e in the median, and by about 0.3 e at most, in perchlorates, where our DFT code's match a calculation with all the electrons."}, "notes": ["Sites are numbered by element in the order of the structure's list, and are given only where an element's atoms differ by 0.05 e or more.", "A Bader charge is not an oxidation state: in a salt it's usually smaller, and in an alloy it also counts how the atoms share the space.", "Our own script averages the atoms' charges, and gives any maximum of the density on a bond between two like atoms of a non-metal or metalloid to those atoms.", "Electrons between the atoms, as in an electride, count as an atom's unless the density has a maximum there.", "The values leave out spin–orbit coupling."], "caution": "The crystal's structure or ground state is in some doubt; see the notes after the results.", "values": {"mean_charges_e": {"Cu": 0.4, "Au": -0.28, "Si": 1.02}, "charges_of_unlike_sites_e": {"Au1": -0.14, "Au2": -0.32}, "mean_basin_volumes_Å3": {"Cu": 11.9, "Au": 19.2, "Si": 10.4}}, "structure": {"cell": {"a": 4.145, "c": 6.878}, "sites": [["Cu", "1a", 0, 0, 0], ["Au", "1c", 0.5, 0.5, 0], ["Au", "4i", 0, 0.5, 0.2842], ["Si", "1b", 0, 0, 0.5]], "relaxed_in": "r²SCAN", "starting_structure": "a calculated one from the Alexandria database"}, "ground_state": {"method": "r²SCAN", "program": "our DFT code", "energy_above_hull_meV_per_atom": 50, "magnetic_order": "none"}, "notes_on_the_results": {"notes": ["The remaining notes are on the crystal's structure and ground state.", "Another structure of this formula, one from OQMD in space group P4/mmm too but with its atoms arranged differently, lies 16 meV per atom below the crystal."]}, "run_times": {"this_property": ["Our DFT code, r²SCAN single point with Bader charges (7 atoms, 720 k-points): 26 s on 4 vCPUs (Intel Xeon)."]}}